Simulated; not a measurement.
{"formula": "Cs3Ca2CdF9", "space_group": "P-3m1", "property": "orbital make-up of the electronic states", "method": {"name": "r²SCAN, with Löwdin's projections of the states", "program": "our DFT code", "known_error": "In our tests on 61 crystals, our DFT code and VASP agreed within 0.05 eV on a centre and 1 point on a share nine times in ten, but another choice of orbitals often changes a share by 10 to 60% of itself, and typically moves a centre by 0.1 eV, or by 0.3 for an early metal's d and 0.7 for a metal's p."}, "notes": ["Our DFT code projects the states on free atoms' orbitals, made orthogonal by Löwdin's method, and our own script averages over energy, so counts and shares are approximate.", "A shell's centre is the mean energy of the middle 80% of its filled states, over all its element's atoms, and its marks are the means around their 10% and 90% points. Its count includes its share of the bonds, so a formally empty shell has one too.", "What a shell has below the lowest energy that is counted, as in the 2s bands of N, O and F, is left out, so its count can be short.", "In our tests against measurement (in arXiv:1505.05245 and arXiv:2007.11150), r²SCAN put the d states of Zn and Cd 1.6 to 3.2 eV too high.", "Energies are from the valence-band top, and states are counted down to −12 eV, or −17 for Cs 5p and Cd 4d. A shell may have gaps between its marks, so its centre is a mean and needn't be a level. Weight in a distant band can pull a mark far out, and the centre too.", "The shares of the highest filled and the lowest empty state are means over any states that are degenerate with them. Those within 0.3 eV can differ, since a flatter band nearby can outweigh that state.", "The empty d shell of Ca is projected on for the shares, and not for the counts.", "The empty d shell of Cs isn't projected on, so the other atoms' shares take in part of that weight.", "The d shell of Ca is wide enough to take in part of the neighbours' states, so its weight in the filled states can be too high.", "These states are calculated without spin–orbit coupling, which would split Cs 5p.", "The remaining notes are on the crystal's structure and ground state.", "The gap of a halide in r²SCAN is typically 25 to 35% too narrow, by our tests."], "caution": "Some of these results are doubtful; see the notes after them.", "structure": {"cell": {"a": 6.367, "c": 7.8}, "sites": [["Cs", "1a", 0, 0, 0], ["Cs", "2d", "1/3", "2/3", 0.3362], ["Ca", "2d", "1/3", "2/3", 0.8336], ["Cd", "1b", 0, 0, 0.5], ["F", "3e", 0.5, 0, 0], ["F", "6i", 0.1661, 0.8339, 0.6661]], "relaxed_in": "r²SCAN", "starting_structure": "a calculated one from the Alexandria database"}, "values": {"filled_shells": {"Cs 5p": {"electrons_per_atom": 5.9, "centre_eV": -4.57, "lower_mark_eV": -4.9, "upper_mark_eV": -3.4}, "Cd 4d": {"electrons_per_atom": 10.0, "centre_eV": -4.44, "lower_mark_eV": -4.9, "upper_mark_eV": -2.1}, "F 2p": {"electrons_per_atom": 5.8, "centre_eV": -0.94, "lower_mark_eV": -2.3, "upper_mark_eV": -0.4}}, "shares_within_0.3_eV_of_the_valence_band_top_percent": {"F 2p": 80, "Cd 4d": 17, "Ca 3d": 1, "the rest": 2}, "shares_within_0.3_eV_of_the_conduction_band_bottom_percent": {"F 2p": 9, "Ca 3d": 1, "the rest": 90}, "shares_of_the_highest_filled_state_percent": {"F 2p": 82, "Cd 4d": 16, "Ca 3d": 1, "the rest": 1}, "shares_of_the_lowest_empty_state_percent": {"F 2p": 7, "the rest": 93}}, "ground_state": {"method": "r²SCAN", "program": "our DFT code", "energy_above_hull_meV_per_atom": 0, "magnetic_order": "none"}, "notes_on_the_results": {"notes": ["The highest energy at which Cs 5p holds most of the states is −4.32 eV, with no empty range between that and the next filled states.", "The rest of the states lies in shells that aren't named, such as most elements' outer s, or in no orbital, as between the atoms. At the conduction-band bottom it is so large that the named shells are a poor description. Most metals' empty p shells aren't projected on, so their neighbours' counts and shares take in part of that weight."]}, "run_times": {"this_property": ["Our DFT code, r²SCAN single point with density of states, 2 runs (15 atoms, 100 k-points, 700-point k-mesh for the density of states): 23 to 26 s each on 16 vCPUs (Intel Xeon).", "Of these, the runs added for the analysis of the shells (methods run: r²SCAN) used 6.1 vCPU-minutes.", "Of these, the runs added for the analysis of the band edges (methods run: r²SCAN) used 6.9 vCPU-minutes.", "A calculation may also rest on runs that weren't added for it."]}}